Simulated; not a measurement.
{"formula": "Na2MgZrS4", "space_group": "P2/m", "property": "Bader charges", "method": {"name": "r²SCAN, with Bader's analysis of the density", "program": "our DFT code", "known_error": "In our tests on over 100 crystals, our DFT code's and VASP's mean charges of an element differed by 0.01 e in the median, and by about 0.3 e at most, in perchlorates, where our DFT code's match a calculation with all the electrons."}, "notes": ["Sites are numbered by element in the order of the structure's list, and are given only where an element's atoms differ by 0.05 e or more.", "A Bader charge is not an oxidation state: in a salt it's usually smaller, and in an alloy it also counts how the atoms share the space.", "Our own script averages the atoms' charges, and gives any maximum of the density on a bond between two like atoms of a non-metal or metalloid to those atoms.", "The remaining notes are on the crystal's structure and ground state.", "The gap in r²SCAN is typically 20 to 30% too narrow, by our tests."], "structure": {"cell": {"a": 6.511, "b": 3.772, "c": 6.908, "beta": 108.27}, "sites": [["Na", "1a", 0, 0, 0], ["Na", "1e", 0.5, 0.5, 0], ["Mg", "1f", 0, 0.5, 0.5], ["Zr", "1g", 0.5, 0, 0.5], ["S", "2m", 0.2439, 0, 0.7147], ["S", "2n", 0.2657, 0.5, 0.2794]], "relaxed_in": "r²SCAN", "starting_structure": "a calculated one from the Alexandria database"}, "values": {"mean_charges_e": {"Na": 0.86, "Mg": 1.71, "Zr": 2.24, "S": -1.42}, "charges_of_unlike_sites_e": {"S1": -1.46, "S2": -1.37}, "mean_basin_volumes_Å3": {"Na": 9.0, "Mg": 5.7, "Zr": 12.4, "S": 31.2}}, "ground_state": {"method": "r²SCAN", "program": "our DFT code", "energy_above_hull_meV_per_atom": 11, "magnetic_order": "none"}, "run_times": {"this_property": ["Our DFT code, r²SCAN single point with Bader charges (8 atoms, 240 k-points): 28 s on 4 vCPUs (Intel Xeon)."]}}